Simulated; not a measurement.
{"formula": "SrMnGe2S6", "space_group": "C2/c", "property": "magnetic ordering temperature, exchange couplings and magnons", "method": {"name": "r²SCAN+rVV10 fit to collinear orders' energies, with a classical Monte Carlo", "program": "The DFT code and UppASD 6.0.2", "known_error": "On insulators in our tests, it came within a quarter of the measured ordering temperature for 8 of 17, and was mostly too high."}, "notes": ["The couplings are from the energies of collinear orders, with the relaxed crystal held. 15 runs were made, in cells of up to 40 atoms. The k-meshes have 12 to 24 points.", "The Curie–Weiss temperature is much rougher than an ordering temperature, and can have the wrong sign where couplings compete.", "With the same couplings, quantum spins S would have mean-field and Curie–Weiss temperatures (S + 1)/S times as large as these classical ones.", "For Cr, Mn, Fe and Ni, r²SCAN's couplings are about 1.2 to 2.2 times too strong (judging by Alaei et al., arXiv:2504.15764). Classical spins order too low, which partly hides that in the temperature.", "The remaining notes are on the crystal's structure and ground state.", "Without a U, the gap in r²SCAN+rVV10 of a compound with moments on an open d shell can be several times too narrow.", "r²SCAN+rVV10 can choose the wrong magnetic order, or give one to a crystal that really has none."], "caution": "Some of these results are doubtful; see the notes after them.", "structure": {"cell": {"a": 12.637, "b": 12.204, "c": 6.786, "beta": 109.22}, "sites": [["Sr", "4e", 0, 0.1241, 0.25], ["Mn", "4e", 0, 0.7651, 0.25], ["Ge", "8f", 0.198, 0.4262, 0.2104], ["S", "8f", 0.1171, 0.0793, 0.6883], ["S", "8f", 0.1334, 0.2661, 0.081], ["S", "8f", 0.1324, 0.4345, 0.4862]], "relaxed_in": "r²SCAN+rVV10", "starting_structure": "a calculated one from the Alexandria database"}, "values": {"neel_temperature_K": null}, "ground_state": {"method": "r²SCAN+rVV10", "program": "dft", "energy_above_hull_meV_per_atom": 109, "magnetic_order": "antiferromagnetic"}, "notes_on_the_results": {"notes": ["The fit is too poor for any of the figures below to be given as a value. Such a misfit comes from couplings of more than two spins, from orbitals that are filled differently in different orders, or from longer couplings than could be fitted.", "They are fitted to E = −Σ J e·e over pairs of unit vectors, so a positive J favours parallel spins. There are 6 couplings, out to 8.8 Å, which take in those of longer bonds. Of the couplings, 3 are too small to tell from none, and taken as none. The fit misses the energies by 0.32 meV per spin, where those energies span 4.7 meV per spin. The spins are Mn 5.0 μB, by the orders' net moments.", "The chief couplings in meV, each with the first atom's number of such neighbours and how their spins lie: Mn–Mn −0.35 (2 at 6.12 Å, opposed), −1.33 (2 at 7.31 Å, opposed), −0.62 (2 at 8.11 Å, opposed).", "All of one atom's couplings add up to: Mn +4.62 meV. In such a sum each counts as positive where it favours this order. In the model, parallel spins lie 4.6 meV per spin above this order, with the structure held.", "In the model this order is stable against every small turn, so no spiral, canting or other order lies lower.", "In a classical Monte Carlo (UppASD) it orders at 12 K, against 18 K in mean field. The Curie–Weiss temperature is −18 K for these classical spins.", "Magnons, by UppASD's linear spin-wave theory without anisotropy: their band is 1.8 meV wide, and long waves travel at 1.3 km/s in the fastest direction and 0.76 in the slowest."]}, "run_times": {"this_property": ["r²SCAN+rVV10 single point, 15 runs (spin-polarised): from 9 s to 25 s (both of those: 40 atoms, 12 k-points) on 16 vCPUs (AMD EPYC), summing to 4.0 min.", "UppASD, classical Heisenberg Monte Carlo temperature scan with the model's ground state and spin waves (2 spins and 6 couplings per cell, supercells of some thousands of spins): 19 s on 16 vCPUs (AMD EPYC).", "Together these used 70 vCPU-minutes."]}}